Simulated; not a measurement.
{"material": "P4/mbm Hf₃Ge₂(100) on Fm-3m Cu(100)", "family": "joints between two conductors", "design": {"substrate": "Cu", "film": "Hf3Ge2", "fit": 1}, "method": "One abrupt interface between two stoichiometric slabs in vacuum, at 0 K, with the film strained to the substrate. Indices are on the axes of each space group's standard setting. Each crystal was relaxed beforehand in r²SCAN+rVV10 in VASP. The learned potential PET-MAD ranked its faces and endings, and with D3 chose the arrangement, and but for magnetic metals and some other magnets set the film's thinning and inner displacements and each slab's far face, which DFT holds as they are. r²SCAN+rVV10 in our DFT code (PAW, 480 eV, dipole correction) relaxed up to 6 Å on each side of the interface, and the same atoms of each slab alone, for up to three pairs of endings. The values are those of the pair with the highest work of separation less the cost of its two cuts, which is the potential's less what the bare slabs gain in DFT.", "check_against_measurements": {"summary": "The works were compared with published values for 30 pairs. The 6 pairs of solid elements, whose values rest on estimated surface energies, were 0.27 J/m² off (root mean square), but the 24 of a metal on a carbide, nitride or boride, mostly measured as liquid drops and then raised by 28% (the median by which the solid metals' calculated surface energies exceed their liquids' measured surface tensions), were 1.3 J/m² too high on average, and their differences hardly beat predicting none (1.15 against 1.26 J/m²). The work functions of 41 faces, nearly all of elements, were 0.31 eV off, and 0.11 eV too low on average. Works between other compounds, and the distance, are unchecked. About a fifth of the library was added after this comparison: most of its magnets, ordered alloys and semimetals, every crystal of over 24 atoms, and those with Pr, Nd or a noble gas.", "properties": {"work of separation": {"bar": "missed, with an error in a change of 1.18 J/m², against a bar of 0.45 and 1.44 for predicting no change", "least_change_taken_as_resolved": "1.45 J/m²"}, "contact potential": {"bar": "missed, with an error in a change of 0.41 eV, against a bar of 0.30 and 0.82 for predicting no change", "least_change_taken_as_resolved": "0.45 eV"}}}, "warnings": ["Nothing tests how far the two crystals would react in time, or whether this interface could be grown. Other faces, endings or oxygen contents can give very different values."], "substrate": {"formula": "Cu", "space_group": "Fm-3m", "lattice_lengths_A": [3.569, 3.569, 3.569], "face": "(100)", "cells_in_the_ending": 1, "outer_planes_before_relaxing": "Cu, Cu at 1.8 Å", "bare_work_function_eV": 4.65}, "film": {"formula": "Hf3Ge2", "space_group": "P4/mbm", "lattice_lengths_A": [7.088, 7.088, 3.684], "face": "(100)", "cells_in_the_ending": 1, "outer_planes_before_relaxing": "Hf, HfGe at 1.1 Å, HfGe at 2.5 Å", "on_the_relaxed_bare_face": "each element's outermost atom lies at a depth of 0.0 Å for Hf and 0.7 Å for Ge", "note": "The lattice lengths are the unstrained crystal's, and the bare levels the strained film's.", "bare_work_function_eV": 3.46}, "fit": "1 cell of Hf₃Ge₂(100) on 4 of Cu(100), with [001] along [001], in 25.5 Å² and 48 atoms; the film is strained by +0.7% and −3.1% in the plane and +1.2% along its normal", "values": {"work_of_separation_J_per_m2": 3.24, "shortest_distance_across_A": 2.42, "contact_potential_eV": -1.19}, "standard_errors": {}, "definitions": {"work_of_separation_J_per_m2": "The energy to part the interface into two relaxed slabs, with the film still strained.", "shortest_distance_across_A": "The shortest distance between an atom of the substrate and one of the film.", "contact_potential_eV": "The film's work function less the substrate's, on the bare faces that join."}, "search": ["the learned potential PET-MAD, with D3's dispersion, relaxed 32 placings of 2 pairs of endings, and has a work of separation of 3.53 J/m² for this one", "Hf₃Ge₂ ends, before relaxing and in one cell of its face, in Hf, HfGe at 1.1 Å, HfGe at 2.5 Å"], "other_endings": ["in the same DFT with Hf₃Ge₂ ending in HfGe, HfGe at 1.6 Å, Hf at 2.6 Å, which ranks 0.27 J/m² behind: contact potential −0.47 eV and work of separation 2.98 J/m², with a bare work function of 4.18 eV for Hf₃Ge₂ and Ge–Cu nearest across (its joined cell's furthest atom, of Cu, moved 0.27 Å)"], "bonding": "shortest distance across 2.42 Å (Hf–Cu, the film's atom first); contacts within 1.17 times their covalent radii and 0.7 Å of both atoms' shortest: Hf–Cu 31.4 per nm² at 2.42–3.15 Å, Ge–Cu 11.8 per nm² at 2.53–2.64 Å", "structure": {"cell_A": [[2.524, 2.524, 0.0], [-5.048, 5.048, 0.0], [0.0, 0.0, 40.32]], "symbols": "Cu Cu Cu Cu Cu Cu Cu Cu Cu Cu Cu Cu Cu Cu Cu Cu Cu Cu Cu Cu Cu Cu Cu Cu Cu Cu Cu Cu Ge Hf Hf Ge Hf Ge Hf Hf Ge Hf Ge Hf Hf Ge Hf Ge Hf Hf Ge Hf", "substrate_atoms": 28, "positions_from_the_learned_potential_A": [[0.0, 5.05, 7.43], [-1.26, 3.78, 9.14], [-2.52, 2.52, 10.92], [-1.26, 3.79, 12.68], [-2.53, 2.53, 14.41], [-1.22, 3.74, 16.35], [-2.48, 2.48, 18.3], [-2.52, 5.05, 7.43], [-1.26, 6.31, 9.14], [-2.52, 5.05, 10.92], [-3.79, 3.79, 12.68], [-2.5, 5.02, 14.44], [-3.69, 3.7, 16.21], [-2.5, 5.03, 17.95], [-2.52, 7.57, 7.43], [-3.79, 6.31, 9.14], [0.0, 0.0, 10.92], [-3.79, 6.31, 12.68], [-2.52, 7.57, 14.42], [1.25, 1.27, 16.07], [2.45, 2.59, 17.53], [0.0, 2.52, 7.43], [1.26, 3.78, 9.14], [0.0, 2.52, 10.92], [-1.26, 1.26, 12.68], [-0.02, 2.54, 14.43], [1.15, 3.89, 16.19], [0.2, 2.32, 18.51], [-2.48, 2.49, 32.89], [0.13, 2.4, 32.48], [-2.24, 4.76, 31.47], [-5.04, 5.04, 31.28], [-1.85, 1.86, 30.21], [-3.71, 3.72, 29.32], [1.09, 1.44, 29.09], [-1.44, 3.97, 27.87], [-1.19, 1.19, 27.63], [-4.38, 4.38, 26.67], [-2.52, 2.53, 25.72], [0.25, 2.28, 25.48], [-2.28, 4.81, 24.3], [-0.01, 0.01, 24.05], [-1.85, 1.86, 23.08], [-3.68, 3.69, 22.19], [1.06, 1.47, 21.92], [-1.42, 3.95, 20.61], [1.3, 3.75, 20.32], [-4.36, 4.36, 19.71]], "relaxed_positions_A": [[0.0, 5.05, 7.43], [-1.26, 3.78, 9.14], [-2.52, 2.52, 10.92], [-1.26, 3.79, 12.68], [-2.53, 2.53, 14.45], [-1.21, 3.74, 16.39], [-2.47, 2.47, 18.36], [-2.52, 5.05, 7.43], [-1.26, 6.31, 9.14], [-2.52, 5.05, 10.92], [-3.79, 3.79, 12.68], [-2.5, 5.02, 14.47], [-3.7, 3.7, 16.25], [-2.49, 5.02, 18.01], [-2.52, 7.57, 7.43], [-3.79, 6.31, 9.14], [0.0, 0.0, 10.92], [-3.79, 6.31, 12.68], [-2.52, 7.57, 14.45], [1.25, 1.27, 16.13], [2.46, 2.59, 17.59], [0.0, 2.52, 7.43], [1.26, 3.78, 9.14], [0.0, 2.52, 10.92], [-1.26, 1.26, 12.68], [-0.02, 2.54, 14.44], [1.16, 3.89, 16.22], [0.19, 2.33, 18.56], [-2.47, 2.47, 32.96], [0.15, 2.38, 32.54], [-2.22, 4.75, 31.53], [-5.03, 5.03, 31.34], [-1.84, 1.84, 30.28], [-3.7, 3.7, 29.39], [1.11, 1.42, 29.15], [-1.43, 3.95, 27.93], [-1.17, 1.18, 27.69], [-4.37, 4.37, 26.74], [-2.51, 2.51, 25.79], [0.26, 2.27, 25.54], [-2.26, 4.79, 24.37], [-0.0, 0.0, 24.09], [-1.86, 1.86, 23.13], [-3.71, 3.71, 22.25], [1.05, 1.48, 21.93], [-1.44, 3.97, 20.69], [1.29, 3.76, 20.34], [-4.35, 4.35, 19.75]], "largest_force_eV_per_A": 0.012}, "run_times": ["structure search with the learned potential PET-MAD and D3 (48 atoms): 112 s on 16 vCPUs (Intel Xeon).", "r²SCAN+rVV10 relaxation of a slab in our DFT code, 5 runs (20 to 48 atoms): 32 to 207 s each on 16 vCPUs (AMD EPYC, Intel Xeon).", "r²SCAN+rVV10 single point of a slab in our DFT code, 5 runs (20 to 48 atoms): 47 to 191 s each on 16 vCPUs (AMD EPYC, Intel Xeon)."]}